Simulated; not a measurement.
{"material": "amorphous In₀.₆Ta₀.₄O₁.₉ on GaP", "family": "amorphous insulators on silicon, germanium and other cubic channels", "design": {"channel": "GaP", "host": "In", "guest": "Ta", "share": 0.4, "nitrogen": 0}, "what": "band alignment of amorphous In₀.₆Ta₀.₄O₁.₉ and GaP(001), as the mean of 10 stacks", "method": "A stack is periodic, with two abrupt interfaces on GaP(001), and has no native oxide, interlayer, hydrogen or fixed charge. Both of the channel's faces end in Ga. The insulator has just enough extra anions to take the electrons of the faces' cut bonds. The insulator was melted and quenched between the faces by the learned potential PET-MAD, with every mass set to 25 u, under restraints that keep the channel whole, its back bonds free of anions, the anions apart and the film unpolarised. Then r²SCAN relaxed it for up to about eight steps at one k-point, with the channel's inner planes held, and lined up the two sides by the potentials at their atoms. The insulator's edges are medians over 6 cells of the glass alone, which PET-MAD quenched and r²SCAN relaxed. They are from PBE0 with 1/ε∞ of exact exchange, in one snapshot of PET-MAD's zero-point and 300 K vibrations. The channel's edges are HSE06's at r²SCAN's lattice, with the valence edge raised as spin–orbit coupling raises r²SCAN's. The code is our DFT code, but for the channel's lattice and spin–orbit shift and the glass's ε∞, which are VASP's. The optical permittivity is from r²SCAN in VASP.", "check_against_measurements": {"summary": "This method failed its check, against internal photoemission from one group on 12 channels and photoemission from seven groups on silicon. Between channels, a change in the insulator's conduction edge over the channel's valence edge was 0.68 eV off (root mean square), where 0.5 was allowed and predicting no change gives 0.70. A change of insulator was 0.69 eV off for electrons, against 0.64, and 0.87 for holes, against 0.92. Without silica, both were about twice as far off as predicting no change. Against internal photoemission, the conduction edges of insulators other than silica lay 0.5 eV too low on silicon, on average, and 0.5 eV too high on germanium. Barriers for holes were 0.7 eV too high on average, and Al₂O₃'s and HfO₂'s on silicon 0.9 to 2.3 eV too high. Nine of the alloy channels weren't compared, SiGe among them. The channel's gap, which the barrier for electrons subtracts, is unchecked, as are the density, the permittivity and the bonds.", "properties": {}}, "caveats": ["The potential feels no long-range field, and it sets where the ions near the interface end up, and so the interface's dipole. Melting eight pairs again in r²SCAN moved their mean barriers by up to 0.7 eV, and the standard errors leave that out.", "A stack has a gap if r²SCAN gives it over 0.3 eV at its one k-point. The others are averaged in, and the mean is unsound if they are the majority.", "By our own rule, a cell is partly crystallised if its cations' strongest Bragg peak is over half a perfect crystal's. Glassy ones have 0.15 to 0.4 of it, and some lie between.", "The hybrid's gaps of these glasses can miss those of real films by about 2 eV either way. Silica's is 9.9 eV against a measured 8.9 (Afanas'ev and Stesmans, 2000)."], "percent_of_stacks_with_a_gap": 90.0, "channel_gap_ev": 2.237, "values": {"electron_barrier_ev": -0.328, "hole_barrier_ev": 2.48, "insulator_gap_ev": 4.389, "density_g_cm3": 7.108, "optical_permittivity": 4.104}, "standard_errors_of_sampling": {"electron_barrier_ev": 0.133, "hole_barrier_ev": 0.129, "insulator_gap_ev": 0.093, "density_g_cm3": 0.088, "optical_permittivity": 0.07}, "standard_deviation_between_stacks_ev": 0.384, "with_the_glass_edges_from": {"r2scan": {"electron_barrier_ev": -0.883, "hole_barrier_ev": 1.513}, "hse06": {"electron_barrier_ev": -0.582, "hole_barrier_ev": 2.224}, "dielectric_dependent_pbe0_at_rest": {"electron_barrier_ev": -0.254, "hole_barrier_ev": 2.575}}, "partly_crystallised_but_counted_with_the_rest": {"stacks": "0 of 10", "cells_of_the_glass": "0 of 6"}, "definitions": "The barrier for holes is the channel's valence edge less the insulator's, and that for electrons is the insulator's conduction edge less the channel's. By our own rule, the glass's valence edge passes over one filled level for every 20 anions, which in oxides usually puts it 0.2 to 0.7 eV under the highest, and with nitrogen can put it further. Its conduction edge passes over up to as many empty levels that are spread over fewer than ten atoms.", "run_times": ["r²SCAN and HSE06 on the channel's crystal in our DFT code (8 atoms): 15 s on 16 vCPUs (AMD EPYC).", "melt, quench and vibrations of the glass with PET-MAD, 6 runs (110 atoms): 919 to 1,064 s each on 4 vCPUs (Intel Xeon).", "r²SCAN relaxation of the glass in our DFT code, 6 runs (110 atoms): 269 to 684 s each on 16 vCPUs (AMD EPYC, Intel Xeon).", "levels of the glass in our DFT code, once with HSE06 and twice with dielectric-dependent PBE0, 6 runs (110 atoms): 486 to 1,222 s each on 16 vCPUs (Intel Xeon).", "melt and quench of the insulator on the channel with PET-MAD, 10 runs (222 atoms): 663 to 2,056 s each on 16 vCPUs (AMD EPYC, Intel Xeon).", "r²SCAN relaxation of the stack in our DFT code, 10 runs (222 atoms): 133 to 417 s each on 16 vCPUs (AMD EPYC, Intel Xeon)."]}